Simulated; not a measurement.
{"formula": "Nb2O5", "space_group": "C2/m", "property": "electric field gradients and quadrupole couplings", "method": {"name": "r²SCAN", "program": "dft", "known_error": "In our tests on 74 crystals, 83 quadrupole couplings of various elements lay typically 10% from the measured ones, and within 25% four times in five, though small ones can be far off."}, "notes": ["The gradients are for atoms at rest. Vzz is the tensor's principal value of largest size. A coupling is the size of eQVzz/h, for the isotope's tabulated quadrupole moment Q (Stone, IAEA, INDC(NDS)-0833, 2021). A site's number counts its element's sites in the structure's order.", "The remaining notes are on the crystal's structure and ground state.", "The gap in r²SCAN is typically 20 to 30% too narrow, by our tests."], "caution": "Some of these results are doubtful; see the notes after them.", "values": {"sites": {"Nb1": {"Vzz_1e21_V_per_m2": -12.5, "asymmetry": 0.72, "Vzz_axis": "along b (towards a neighbouring O)", "isotope": "93Nb", "quadrupole_coupling_size_MHz": 97.1, "highest_NQR_line_MHz": 15.5}, "Nb2": {"Vzz_1e21_V_per_m2": 7.1, "asymmetry": 0.23, "Vzz_axis": "at 67° to its shortest bond (to O)", "isotope": "93Nb", "quadrupole_coupling_size_MHz": 55.0, "highest_NQR_line_MHz": 9.12}, "Nb3": {"Vzz_1e21_V_per_m2": 4.41, "asymmetry": 0.53, "Vzz_axis": "at 30° to its shortest bond (to O)", "isotope": "93Nb", "quadrupole_coupling_size_MHz": 34.2, "highest_NQR_line_MHz": 5.56}, "Nb4": {"Vzz_1e21_V_per_m2": -12.9, "asymmetry": 0.36, "Vzz_axis": "along b (towards a neighbouring O)", "isotope": "93Nb", "quadrupole_coupling_size_MHz": 99.7, "highest_NQR_line_MHz": 16.5}, "Nb5": {"Vzz_1e21_V_per_m2": 3.01, "asymmetry": 0.2, "Vzz_axis": "along c", "isotope": "93Nb", "quadrupole_coupling_size_MHz": 23.3, "highest_NQR_line_MHz": 3.87}, "Nb6": {"Vzz_1e21_V_per_m2": 2.4, "asymmetry": 0.85, "Vzz_axis": "at 61° to its shortest bond (to O)", "isotope": "93Nb", "quadrupole_coupling_size_MHz": 18.6, "highest_NQR_line_MHz": 2.91}, "Nb7": {"Vzz_1e21_V_per_m2": 1.99, "asymmetry": 0.26, "Vzz_axis": "at 34° to its shortest bond (to O)", "isotope": "93Nb", "quadrupole_coupling_size_MHz": 15.4, "highest_NQR_line_MHz": 2.55}, "Nb8": {"Vzz_1e21_V_per_m2": -4.44, "asymmetry": 0.58, "Vzz_axis": "at 37° to its shortest bond (to O)", "isotope": "93Nb", "quadrupole_coupling_size_MHz": 34.4, "highest_NQR_line_MHz": 5.57}, "O1": {"Vzz_1e21_V_per_m2": 1.98, "asymmetry": 0.03, "isotope": "17O", "quadrupole_coupling_size_MHz": 1.22, "highest_NQR_line_MHz": 0.367}, "O2": {"Vzz_1e21_V_per_m2": -0.57, "asymmetry": 0.94, "isotope": "17O", "quadrupole_coupling_size_MHz": 0.354, "highest_NQR_line_MHz": 0.095}, "O3": {"Vzz_1e21_V_per_m2": -2.2, "asymmetry": 0.54, "isotope": "17O", "quadrupole_coupling_size_MHz": 1.36, "highest_NQR_line_MHz": 0.388}, "O4": {"Vzz_1e21_V_per_m2": -2.21, "asymmetry": 0.9, "isotope": "17O", "quadrupole_coupling_size_MHz": 1.37, "highest_NQR_line_MHz": 0.367}, "O5": {"Vzz_1e21_V_per_m2": -0.61, "asymmetry": 0.84, "isotope": "17O", "quadrupole_coupling_size_MHz": 0.38, "highest_NQR_line_MHz": 0.103}, "O6": {"Vzz_1e21_V_per_m2": -0.7, "asymmetry": 0.43, "isotope": "17O", "quadrupole_coupling_size_MHz": 0.431, "highest_NQR_line_MHz": 0.125}, "O7": {"Vzz_1e21_V_per_m2": -2.57, "asymmetry": 0.96, "isotope": "17O", "quadrupole_coupling_size_MHz": 1.59, "highest_NQR_line_MHz": 0.424}, "O8": {"Vzz_1e21_V_per_m2": 2.45, "asymmetry": 0.78, "isotope": "17O", "quadrupole_coupling_size_MHz": 1.51, "highest_NQR_line_MHz": 0.415}, "O9": {"Vzz_1e21_V_per_m2": -0.74, "asymmetry": 0.98, "isotope": "17O", "quadrupole_coupling_size_MHz": 0.459, "highest_NQR_line_MHz": 0.122}, "O10": {"Vzz_1e21_V_per_m2": 0.35, "asymmetry": 0.77, "isotope": "17O", "quadrupole_coupling_size_MHz": 0.216, "highest_NQR_line_MHz": 0.059}, "O11": {"Vzz_1e21_V_per_m2": -2.3, "asymmetry": 0.65, "isotope": "17O", "quadrupole_coupling_size_MHz": 1.43, "highest_NQR_line_MHz": 0.4}, "O12": {"Vzz_1e21_V_per_m2": 3.27, "asymmetry": 0.39, "isotope": "17O", "quadrupole_coupling_size_MHz": 2.03, "highest_NQR_line_MHz": 0.59}, "O13": {"Vzz_1e21_V_per_m2": 3.3, "asymmetry": 0.24, "isotope": "17O", "quadrupole_coupling_size_MHz": 2.05, "highest_NQR_line_MHz": 0.607}, "O14": {"Vzz_1e21_V_per_m2": -2.76, "asymmetry": 0.44, "isotope": "17O", "quadrupole_coupling_size_MHz": 1.71, "highest_NQR_line_MHz": 0.495}, "O15": {"Vzz_1e21_V_per_m2": -2.8, "asymmetry": 0.4, "isotope": "17O", "quadrupole_coupling_size_MHz": 1.73, "highest_NQR_line_MHz": 0.505}, "O16": {"Vzz_1e21_V_per_m2": 3.49, "asymmetry": 0.4, "isotope": "17O", "quadrupole_coupling_size_MHz": 2.16, "highest_NQR_line_MHz": 0.628}, "O17": {"Vzz_1e21_V_per_m2": -1.57, "asymmetry": 0.89, "isotope": "17O", "quadrupole_coupling_size_MHz": 0.971, "highest_NQR_line_MHz": 0.261}, "O18": {"Vzz_1e21_V_per_m2": 3.6, "asymmetry": 0.91, "isotope": "17O", "quadrupole_coupling_size_MHz": 2.23, "highest_NQR_line_MHz": 0.598}, "O19": {"Vzz_1e21_V_per_m2": -4.49, "asymmetry": 0.91, "isotope": "17O", "quadrupole_coupling_size_MHz": 2.78, "highest_NQR_line_MHz": 0.745}, "O20": {"Vzz_1e21_V_per_m2": 1.94, "asymmetry": 0.58, "isotope": "17O", "quadrupole_coupling_size_MHz": 1.2, "highest_NQR_line_MHz": 0.341}}}, "structure": {"cell": {"a": 28.752, "b": 3.8, "c": 17.712, "beta": 125.08}, "sites": [["Nb", "4i", 0.0203, 0, 0.3707], ["Nb", "4i", 0.0613, 0, 0.1015], ["Nb", "4i", 0.0751, 0, 0.9024], ["Nb", "4i", 0.1122, 0, 0.6332], ["Nb", "4i", 0.1548, 0, 0.3714], ["Nb", "4i", 0.2079, 0, 0.9021], ["Nb", "4i", 0.2476, 0, 0.6325], ["Nb", "4i", 0.3417, 0, 0.8994], ["O", "4i", 0.015, 0, 0.9403], ["O", "4i", 0.0246, 0, 0.7828], ["O", "4i", 0.0522, 0, 0.6481], ["O", "4i", 0.0652, 0, 0.5004], ["O", "4i", 0.0919, 0, 0.3687], ["O", "4i", 0.102, 0, 0.2238], ["O", "4i", 0.1298, 0, 0.0742], ["O", "4i", 0.1447, 0, 0.9132], ["O", "4i", 0.1689, 0, 0.7802], ["O", "4i", 0.1875, 0, 0.6371], ["O", "4i", 0.2082, 0, 0.5012], ["O", "4i", 0.23, 0, 0.3581], ["O", "4i", 0.2734, 0, 0.0615], ["O", "4i", 0.2855, 0, 0.9148], ["O", "4i", 0.3041, 0, 0.7764], ["O", "4i", 0.3311, 0, 0.6404], ["O", "4i", 0.3764, 0, 0.3557], ["O", "4i", 0.4114, 0, 0.0551], ["O", "4i", 0.4255, 0, 0.9113], ["O", "4i", 0.4808, 0, 0.6472]], "relaxed_in": "r²SCAN", "starting_structure": "a calculated one from the Materials Project"}, "ground_state": {"method": "r²SCAN", "program": "dft", "energy_above_hull_meV_per_atom": 0, "magnetic_order": "none"}, "notes_on_the_results": {"notes": ["By Löwdin's projections, Nb1's d orbitals hold 2.95 electrons, and dxy + dx²−y² − (dxz + dyz)/2 − dz² is −0.10, with z along the axis of Vzz; Nb2's d orbitals hold 3.06 electrons, and dxy + dx²−y² − (dxz + dyz)/2 − dz² is +0.08, with z along the axis of Vzz; Nb4's d orbitals hold 2.94 electrons, and dxy + dx²−y² − (dxz + dyz)/2 − dz² is −0.11, with z along the axis of Vzz. These counts move charge from anions to cations, so they compare only between sites with like neighbours, and to about 0.03 electron. A positive imbalance makes Vzz more positive, but uneven p orbitals, which aren't counted, often outweigh it.", "Where the asymmetry is near 1, Vzz's sign and axis say little."]}, "run_times": {"this_property": ["r²SCAN single point with electric field gradients (56 atoms, 80 k-points): 41 s on 16 vCPUs (AMD EPYC).", "r²SCAN single point (56 atoms, 80 k-points): 67 s on 16 vCPUs (AMD EPYC).", "Together these used 29 vCPU-minutes."]}}